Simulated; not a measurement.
{"formula": "Ti2CAs", "space_group": "P6_3/mmc", "property": "electric field gradients and quadrupole couplings", "method": {"name": "r²SCAN", "program": "dft", "known_error": "In our tests on 74 crystals, 83 quadrupole couplings of various elements lay typically 10% from the measured ones, and within 25% four times in five, though small ones can be far off."}, "notes": ["The gradients are for atoms at rest. Vzz is the tensor's principal value of largest size. A coupling is the size of eQVzz/h, for the isotope's tabulated quadrupole moment Q (Stone, IAEA, INDC(NDS)-0833, 2021)."], "caution": "Some of these results are doubtful; see the notes after them.", "structure": {"cell": {"a": 3.204, "c": 11.931}, "sites": [["Ti", "4f", "1/3", "2/3", 0.5951], ["C", "2a", 0, 0, 0], ["As", "2c", "1/3", "2/3", 0.25]], "relaxed_in": "r²SCAN", "starting_structure": "a calculated one, made by putting other elements into a structure from the Materials Project or the Crystallography Open Database and relaxing it with the learned potential PET-OMat"}, "values": {"sites": {"Ti": {"Vzz_1e21_V_per_m2": -0.11, "asymmetry": 0.0, "isotope": "49Ti", "quadrupole_coupling_size_MHz": 0.654, "highest_NQR_line_MHz": 0.14}, "C": {"Vzz_1e21_V_per_m2": 0.13, "asymmetry": 0.0}, "As": {"Vzz_1e21_V_per_m2": -11.4, "asymmetry": 0.0, "Vzz_axis": "along c", "isotope": "75As", "quadrupole_coupling_size_MHz": 85.9, "highest_NQR_line_MHz": 42.9}}}, "ground_state": {"method": "r²SCAN", "program": "dft", "energy_above_hull_meV_per_atom": 14, "magnetic_order": "none"}, "notes_on_the_results": {"notes": ["By Löwdin's projections, As's p orbital along the axis of Vzz holds 1.38 electrons, and the two across it 1.21 each on average. These counts move charge from anions to cations, so they compare only between sites with like neighbours, and to about 0.03 electron. In our tests an imbalance of under 0.2 electron followed the gradient poorly.", "At Ti and C, a coarser mesh of k-points may change the gradient by up to a quarter, or by 0.04 × 10²¹ V/m² where it is small."]}, "run_times": {"this_property": ["r²SCAN single point with electric field gradients (8 atoms, 4,375 k-points): 10 s on 16 vCPUs (AMD EPYC).", "r²SCAN single point with electric field gradients (8 atoms, 2,400 k-points): 23 s on 4 vCPUs (AMD EPYC).", "r²SCAN single point (8 atoms, 1,125 k-points): 14 s on 4 vCPUs (AMD EPYC).", "Together these used 5.1 vCPU-minutes."]}}